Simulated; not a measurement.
{"formula": "Mg3Pd5Ag", "space_group": "P6_3/mcm", "property": "orbital make-up of the electronic states", "method": {"name": "r²SCAN, with Löwdin's projections of the states", "program": "our DFT code", "known_error": "In our tests on 61 crystals, our DFT code and VASP agreed within 0.05 eV on a centre and 1 point on a share nine times in ten, but another choice of orbitals often changes a share by 10 to 60% of itself, and typically moves a centre by 0.1 eV, or by 0.3 for an early metal's d and 0.7 for a metal's p."}, "notes": ["Our DFT code projects the states on free atoms' orbitals, made orthogonal by Löwdin's method, and our own script averages over energy, so counts and shares are approximate.", "A shell's centre is the mean energy of the middle 80% of its filled states, over all its element's atoms, and its marks are the means around their 10% and 90% points. Its count includes its share of the bonds, so a formally empty shell has one too.", "Energies are from the Fermi level, and states are counted down to −12 eV. A shell may have gaps between its marks, so its centre is a mean and needn't be a level. Weight in a distant band can pull a mark far out, and the centre too.", "Densities of states are of both spins, and are converged to about 5%, except beside narrow peaks and in dips. Those at the Fermi level are averaged over about 0.1 eV, so beside a steep edge they take in its tail."], "caution": "Some of these results are doubtful; see the notes after them.", "structure": {"cell": {"a": 7.748, "c": 5.443}, "sites": [["Mg", "6g", 0.3541, 0, 0.25], ["Pd", "4d", "1/3", "2/3", 0], ["Pd", "6g", 0.6814, 0, 0.25], ["Ag", "2b", 0, 0, 0]], "relaxed_in": "r²SCAN", "starting_structure": "a calculated one from the Alexandria database"}, "values": {"filled_shells": {"Pd 4d": {"electrons_per_atom": 9.6, "centre_eV": -2.75, "lower_mark_eV": -4.3, "upper_mark_eV": -1.3}, "Ag 4d": {"electrons_per_atom": 9.9, "centre_eV": -4.96, "lower_mark_eV": -6.0, "upper_mark_eV": -2.9}}, "states_at_the_fermi_level_per_eV_per_atom": 0.33, "mean_states_per_eV_per_atom_in_ranges_from_the_fermi_level": {"−1.5 to 0 eV": 0.63, "−0.3 to 0 eV": 0.38, "0 to 0.3 eV": 0.31, "0 to 1.5 eV": 0.31}, "shares_at_the_fermi_level_percent": {"Pd 4d": 35, "Ag 4d": 1, "the rest": 63}, "states_at_the_fermi_level_per_eV_per_atom_of_its_element": {"Pd 4d": 0.21, "Ag 4d": 0.038}}, "ground_state": {"method": "r²SCAN", "program": "our DFT code", "energy_above_hull_meV_per_atom": 46, "magnetic_order": "none"}, "notes_on_the_results": {"notes": ["Within 1.5 eV of the Fermi level the density of states, per eV and atom and averaged over about 0.1 eV, is highest (1.44) at −1.40 eV. Within 1.5 eV of the Fermi level it is lowest (0.20) at −0.40 eV.", "The rest of the states lies in shells that aren't named, such as most elements' outer s, or in no orbital, as between the atoms. At the Fermi level it is so large that the named shells are a poor description. Most metals' empty p shells aren't projected on, so their neighbours' counts and shares take in part of that weight."]}, "run_times": {"this_property": ["Our DFT code, r²SCAN single point with density of states (18 atoms, 252 k-points, 1,200-point k-mesh for the density of states): 50 s on 16 vCPUs (Intel Xeon)."]}}